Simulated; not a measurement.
{"formula": "Ca2AuSb", "space_group": "Fm-3m", "property": "point defect", "of": {"defect": "Sb vacancy"}, "method": {"name": "DD-RSH-CAM supercell at one k-point, with the atoms held where r²SCAN+rVV10 left them after a search in PBEsol, and corrected for its size", "program": "VASP 6.6.1, with our DFT code for the band gap and the permittivities, and pydefect 0.10.1 for the correction"}, "notes": ["Charges from +3 to −3 were calculated, in a supercell of 48 atoms whose images lie 10.5 Å apart. There, at one mean-value k-point, away from Γ, VASP relaxed 18 defect structures with PBEsol, and then, with r²SCAN+rVV10, the best at each charge that the defect held. A relaxation stops, often at its first step in the second functional, once it is predicted to gain under 4 meV more in the first or 8 meV in the second, and that gain is counted. One that runs out of steps may have up to 50 meV left. The size correction (after Kumagai and Oba) uses a static permittivity of 47. Across a direct gap of only 0.50 eV that permittivity may be too large, and so the correction too small.", "A shallow level's depth isn't the hybrid's own, since the model takes its mass and permittivity from the study in r²SCAN.", "The remaining notes are on the crystal's structure and ground state.", "The ground state's two gaps alone don't show whether spin–orbit coupling has inverted the bands.", "Without spin–orbit coupling, a narrow gap in r²SCAN+rVV10 of a compound of Sb, Te, Hg or Tl can be too wide as well as too narrow.", "With spin–orbit coupling a gap in r²SCAN+rVV10 is usually too narrow, unless the bands are inverted, so it needn't be nearer the real one than the gap without."], "values": {"host_band_gap_eV": 0.18, "stable_charges": [1, 0], "transition_levels": [{"charges": "+1/0", "above_valence_band_eV": 0.18, "below_conduction_band_eV": 0.0, "kind": "shallow donor"}]}, "structure": {"cell": {"a": 7.446}, "sites": [["Ca", "8c", 0.25, 0.25, 0.25], ["Au", "4a", 0, 0, 0], ["Sb", "4b", 0.5, 0.5, 0.5]], "relaxed_in": "r²SCAN+rVV10", "starting_structure": "a calculated one from the Open Quantum Materials Database"}, "ground_state": {"method": "r²SCAN+rVV10", "program": "our DFT code", "energy_above_hull_meV_per_atom": 43, "magnetic_order": "none"}, "notes_on_the_results": {"notes": ["VASP then ran DD-RSH-CAM on four of the defect's structures and on the perfect cell, with the atoms held. Those are the states that were stable in r²SCAN or might become so, and the hybrid hasn't tested any other charge. The valence-band top is the perfect cell's highest level, moved by r²SCAN's step from its k-point to the true top, and the gap of 0.2 eV is DD-RSH-CAM's by our DFT code. These values leave out spin–orbit coupling, which narrows the ground state's gap by 0.38 eV. DD-RSH-CAM's share of exact exchange falls from 100% at short range to 3% at long range, which is the inverse of the crystal's electronic permittivity, and is half way between at 0.4 Å. Where a band edge is made of d levels whose shell isn't full, DD-RSH-CAM's gap can be far too wide: by 1 to 3 eV in the monoxides from MnO to NiO (Liu et al., 2020, J. Phys.: Condens. Matter 32, 015502). In our tests it is 0.7 eV too wide in TiO₂, whose shell is empty, and in LiCoO₂, whose cobalt has no moment, it is 6.5 eV where HSE06 gives 4.2.", "As the Fermi level rises through the gap, the defect's charge goes from +1 to 0. (+1/0) is shallow: no deeper state of its electron was found, and a hydrogen-like model with a calculated band mass of 0.38 free-electron masses binds it by under 0.01 eV. No negative state was found to be stable in the gap (though the crossing (+1/−3) lies only 0.22 eV inside the conduction band).", "Counting from the valence-band top, the study from r²SCAN+rVV10's energies, in HSE06's gap of 0.4 eV, has (+1/0) at 0.07 eV. That puts (+1/0) 0.29 eV below HSE06's conduction-band bottom.", "At a charge of +1, its 8 nearest Ca (at first 3.22 Å away) move about 0.05 Å inwards, and its 6 nearest Au (at first 3.72 Å away) move by 0.1 to 0.4 Å inwards.", "The remaining notes are on the crystal's structure and ground state.", "Another structure of this formula, one from our own calculations in space group P2_1/m, lies 42 meV per atom below the crystal."], "on_the_method": {"known_error": "This sort of defect wasn't checked systematically, but donors' levels deeper than 0.1 eV were 0.4 eV from measured ones on average, and anion vacancies' 0.2 eV."}}, "run_times": {"this_property": ["Our DFT code, r²SCAN DFPT permittivity and Born charges with their ground state (4 atoms, 7×7×7 k-mesh, 11×11×11 k-mesh for the density and further k-points of its own for the field's response): 72 s on 4 vCPUs (AMD EPYC).", "Our DFT code, RPA@r²SCAN dielectric matrix at one q-point with its ground state (4 atoms, 2×2×2 k-mesh, 926 empty bands, 150 eV screening cutoff): 4 s on 16 vCPUs (AMD EPYC).", "Our DFT code, DD-RSH-CAM single point (4 atoms, 5×5×5 k-mesh): 22 s on 16 vCPUs (Intel Xeon).", "Our DFT code, DD-RSH-CAM's screened stand-in single point with band energies (4 atoms, 5×5×5 k-mesh, bands at 2 k-points): 25 s on 16 vCPUs (Intel Xeon).", "Our DFT code, r²SCAN single point, 2 runs (4 atoms): 5 s (5×5×5 k-mesh) and 6 s (7×7×7 k-mesh) on 4 vCPUs (AMD EPYC).", "Our DFT code, r²SCAN single point with band energies, 4 runs (4 atoms, 6×6×6 k-mesh): from 6 s (bands at 18 k-points) to 7 s (bands at 21 k-points) on 4 vCPUs (AMD EPYC), summing to 26 s.", "Our DFT code, HSE06 single point with band energies (4 atoms, 5×5×5 k-mesh, bands at 3 k-points): 13 s on 16 vCPUs (AMD EPYC).", "Our DFT code, r²SCAN single point with band energies (4 atoms, 6×6×6 k-mesh, bands at 4 k-points): 6 s on 4 vCPUs (Intel Xeon).", "Our DFT code, r²SCAN DFPT Γ-point phonons, permittivity and Born charges with their ground state (4 atoms, 7×7×7 k-mesh, 11×11×11 k-mesh for the density and further k-points of its own for the field's response): 2.2 min on 4 vCPUs (Intel Xeon).", "pydefect, finite-size charge corrections, 26 runs: 2 to 3 s each on 4 vCPUs, summing to 69 s.", "Its runs, timed or not, include those on the perfect crystal, and the semilocal search for the defect's structures."]}}